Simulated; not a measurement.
{"material": "amorphous SiO₂/largely crystalline HfO₂ with an oxide layer of 50% Gd and 50% Nb", "family": "dipole layers between amorphous silica and largely crystalline hafnia", "design": {"dopant": "Nb", "codopant": "Gd", "share": 50}, "added_cations_1e14_per_cm2": {"Gd": 3.63, "Nb": 3.63}, "method": "Learned potentials made this structure. NEP89 quenched the two films, and PET-MAD relaxed them, and then, with every mass set to 25 u, melted the middle of the stack at 5000 K, held it at 3200 K for 4.5 ps, cooled it to 1400 K in 9 ps and then to 100 K, and relaxed it. r²SCAN in VASP at 420 eV (PAW, Γ point, dipole correction) then relaxed it for up to 12 steps, towards 0.12 eV/Å. Atoms tagged 0 stayed where the potentials put them, and those tagged 2 moved as one body. A threshold shift is the vacuum step of a blank, which is the same stack with a layer of HfO₂, less this stack's. The learned potential is poor for open 4f shells, so it melted Y in place of Gd, and only the DFT relaxation tells the two apart. There Gd is trivalent, with its 4f electrons held in the core, so their levels are left out of the gap. Our DFT code has no PAW file of Eu, Gd or Yb with 4f in the core, so VASP calculated these cells. The undoped ones are our DFT code's.", "check_against_measurements": "This method missed its check: for six elements, differences between mean shifts were 0.32 V off, where 0.25 was allowed and predicting no change gives 0.44. That supports a large change's direction, and not its size. The other quantities are unchecked. Measured with Gd alone, in other stacks: about −0.35 V from a cap of unknown dose, though +0.11 V without the gate's silicon overlayer (Caraveo-Frescas et al., Applied Physics Letters, 2012). No measured shift was compared for Nb.", "limits": "There is no silicon channel, gate metal or fixed charge, and the layer was put at the interface by hand. The potentials have no explicit long-range electrostatics. PET-MAD's energies favour large dipoles more than r²SCAN's do, so it probably exaggerates differences between layers. The slab's free faces can set its gap. The melt's height is fixed by an assumed volume for each oxide, which the added thickness mostly repeats.", "note": "This is one small glass. Its step scatters from glass to glass by 0.6 to 1.2 V, depending on the layer, so only the mean of many is a prediction. A state's shares are of its weight inside VASP's PAW spheres, and another division would give other shares.", "zero_of_the_shifts": "The blank only adds HfO₂ to HfO₂, which should shift nothing, yet its vacuum step lies 0.26 ± 0.05 V from that of the stack with no layer, for an unknown cause. So the zero of these shifts is unsure by about that much, and those from the blank were mostly more negative than the measured ones. This layer's mean shift is negative from the blank and positive from the stack with no layer, so the calculation doesn't show which way it moves a threshold.", "threshold_shift_of_all_cells_V": {"mean": -0.213, "standard_error": 0.074, "cells": 127, "mean_from_the_stack_with_no_layer": 0.05}, "r2SCAN": {"vacuum_step_hafnia_less_silica_eV": -1.49, "slab_gap_eV": 2.808, "highest_filled_state_shares": {"O": 0.92, "Si": 0.0, "Hf": 0.01, "Nb": 0.0, "Gd": 0.07}, "lowest_empty_state_shares": {"O": 0.16, "Si": 0.0, "Hf": 0.09, "Nb": 0.75, "Gd": 0.0}, "threshold_shift_V": 0.693, "largest_force_left_eV_per_angstrom": 0.077, "dopants": {"Gd": {"effective_coordination_number": 4.84, "oxygen_bond_angstrom": 2.26, "share_of_its_oxygens_on_Si": 0.73, "share_of_its_oxygens_on_Hf": 0.32}, "Nb": {"effective_coordination_number": 4.31, "oxygen_bond_angstrom": 1.916, "share_of_its_oxygens_on_Si": 0.2, "share_of_its_oxygens_on_Hf": 0.65}}, "Si_O_Si_bridges": 39, "oxygens_on_one_Si": 18, "O_O_bonds": 0}, "structure_from_the_learned_potentials": {"cell_angstrom": [10.5, 10.5, 30.0], "elements": "O Si O O Si O O O Si O O O Si Si O O Si O O Si Si Si O O O O O O O Si Si O O Si O Si Si O Si O O O O O O O Si O O Si O Si O Si O Si O O O Si O O O Si O O Si Si O O O O O O Hf O O Hf O Hf O Hf O O Hf O O O O O O Hf O O Hf Hf O O Hf O Hf O O O O O O Hf Hf Hf O Hf O Hf Hf O Hf O O O O Hf O O O Hf Hf O O Hf O O O Hf O O Hf O O O Hf O O O O Nb O O O O O Gd O Nb O O Gd O Gd O O Nb Nb Gd O O O O", "tags": "111010011110011110000000011011011100110100001000111110100110100100001011222122221211212122112121111122112111112221121122112212211222121112221221111111111111111111111111", "positions_angstrom": [[1.539, 10.085, 11.753], [3.366, 9.463, 15.177], [5.963, 6.131, 9.419], [5.727, 4.44, 7.565], [5.319, 9.682, 10.689], [9.86, 3.636, 6.165], [4.069, 10.345, 7.904], [8.018, 7.508, 10.723], [10.491, 0.101, 11.524], [6.631, 3.599, 9.678], [6.59, 9.745, 11.646], [3.89, 1.062, 5.561], [5.192, 7.603, 6.349], [7.172, 3.152, 15.006], [9.868, 6.265, 12.252], [3.207, 5.887, 9.526], [1.584, 6.254, 9.577], [2.062, 2.992, 5.914], [9.553, 6.292, 6.323], [6.739, 4.906, 8.722], [4.602, 10.347, 6.358], [10.162, 10.208, 6.791], [0.714, 2.523, 8.101], [4.682, 3.587, 5.477], [3.867, 2.398, 7.82], [3.164, 8.727, 16.726], [3.027, 1.672, 12.637], [0.279, 1.008, 5.994], [8.964, 2.433, 9.332], [8.579, 8.653, 9.696], [3.622, 2.554, 6.2], [1.457, 7.588, 10.429], [6.11, 2.147, 14.307], [8.379, 6.159, 11.567], [6.201, 0.14, 6.526], [4.479, 6.776, 9.193], [2.471, 4.748, 14.26], [0.385, 1.378, 10.596], [4.22, 1.172, 8.846], [2.999, 1.218, 9.96], [7.399, 4.626, 5.589], [4.439, 8.884, 5.651], [8.222, 4.952, 8.036], [5.248, 6.187, 5.555], [6.679, 4.689, 14.995], [1.017, 6.368, 8.031], [5.783, 4.693, 5.972], [9.318, 7.638, 8.659], [4.084, 4.513, 14.091], [0.499, 5.097, 12.016], [3.982, 9.945, 11.652], [2.849, 0.63, 11.474], [2.782, 8.44, 14.129], [8.778, 4.847, 6.49], [5.443, 0.588, 9.775], [7.301, 9.563, 7.029], [8.658, 9.953, 6.25], [0.027, 3.677, 12.595], [0.926, 5.027, 10.443], [10.303, 7.266, 7.415], [7.725, 2.283, 11.646], [10.142, 0.188, 8.345], [4.367, 7.405, 7.72], [8.023, 3.216, 10.407], [7.586, 9.566, 8.631], [0.325, 8.695, 6.761], [10.347, 1.604, 9.112], [0.586, 2.57, 6.486], [8.535, 4.756, 10.741], [6.732, 8.081, 6.626], [9.464, 9.622, 10.72], [4.705, 8.228, 10.087], [8.728, 9.476, 22.508], [5.228, 6.753, 22.708], [1.729, 8.227, 24.094], [8.915, 6.752, 19.419], [3.47, 1.831, 24.517], [10.475, 0.391, 22.987], [5.221, 4.224, 22.511], [10.475, 5.64, 22.994], [4.712, 2.758, 16.945], [5.23, 8.226, 24.098], [1.582, 9.33, 18.834], [3.481, 0.295, 20.884], [6.976, 0.389, 22.995], [4.608, 6.406, 18.23], [6.974, 1.829, 24.522], [7.1, 5.797, 20.92], [10.478, 9.522, 24.461], [1.726, 6.752, 22.706], [8.927, 9.236, 19.401], [8.675, 4.687, 20.031], [1.725, 1.503, 22.702], [10.206, 9.093, 16.79], [8.722, 2.976, 24.098], [1.713, 0.656, 20.032], [0.085, 1.164, 18.503], [7.44, 7.891, 17.096], [6.518, 2.569, 18.395], [3.887, 8.462, 19.744], [1.723, 2.975, 24.095], [6.981, 9.522, 24.471], [2.163, 2.654, 20.137], [7.529, 2.969, 16.616], [3.478, 7.083, 24.517], [1.671, 6.383, 18.67], [6.883, 4.776, 18.569], [5.299, 5.524, 19.884], [0.028, 2.434, 14.116], [1.753, 4.623, 20.209], [10.475, 1.828, 24.518], [3.476, 5.64, 22.992], [8.727, 6.753, 22.707], [5.23, 9.953, 20.291], [9.501, 2.419, 17.232], [8.725, 1.506, 22.705], [0.775, 5.136, 16.991], [10.451, 0.534, 20.932], [3.48, 9.525, 24.469], [10.479, 7.08, 24.522], [2.635, 1.038, 18.108], [1.098, 10.475, 16.995], [5.233, 9.473, 22.512], [5.226, 1.502, 22.708], [10.009, 4.035, 18.51], [8.729, 8.226, 24.095], [6.975, 5.638, 22.996], [2.301, 4.04, 18.056], [6.316, 8.171, 20.128], [3.475, 0.389, 22.992], [6.966, 4.271, 24.472], [1.732, 9.474, 22.508], [2.062, 5.605, 15.576], [5.222, 2.977, 24.097], [7.097, 0.129, 20.887], [10.476, 5.232, 20.879], [8.742, 0.755, 19.898], [8.717, 4.225, 22.514], [6.98, 7.079, 24.523], [1.723, 4.224, 22.512], [8.092, 8.008, 20.771], [10.468, 4.271, 24.468], [3.471, 4.274, 24.469], [10.408, 1.222, 15.898], [1.826, 5.523, 12.937], [5.508, 5.874, 13.558], [8.528, 2.594, 14.307], [9.803, 6.434, 16.903], [7.199, 5.972, 12.654], [8.02, 1.121, 18.07], [4.693, 10.3, 14.873], [7.444, 0.79, 12.953], [9.867, 0.657, 12.928], [2.856, 7.875, 18.406], [10.307, 3.761, 15.89], [4.456, 6.583, 12.285], [3.917, 1.874, 14.59], [4.856, 3.548, 19.507], [6.25, 6.121, 16.739], [5.435, 7.034, 14.934], [3.432, 5.534, 20.778], [3.534, 2.667, 18.371], [9.108, 7.934, 17.757], [2.793, 7.968, 12.072], [5.337, 1.015, 18.978], [2.302, 0.25, 15.412], [1.945, 3.21, 14.519], [7.956, 2.767, 19.961]]}, "structure_after_r2SCAN": {"cell_angstrom": [10.5, 10.5, 30.0], "elements": "O Si O O Si O O O Si O O O Si Si O O Si O O Si Si Si O O O O O O O Si Si O O Si O Si Si O Si O O O O O O O Si O O Si O Si O Si O Si O O O Si O O O Si O O Si Si O O O O O O Hf O O Hf O Hf O Hf O O Hf O O O O O O Hf O O Hf Hf O O Hf O Hf O O O O O O Hf Hf Hf O Hf O Hf Hf O Hf O O O O Hf O O O Hf Hf O O Hf O O O Hf O O Hf O O O Hf O O O O Nb O O O O O Gd O Nb O O Gd O Gd O O Nb Nb Gd O O O O", "tags": "111010011110011110000000011011011100110100001000111110100110100100001011222122221211212122112121111122112111112221121122112212211222121112221221111111111111111111111111", "positions_angstrom": [[1.538, 10.032, 11.692], [3.178, 9.276, 15.186], [5.968, 6.141, 9.413], [5.727, 4.44, 7.565], [5.301, 9.678, 10.668], [9.86, 3.636, 6.165], [4.069, 10.345, 7.904], [8.039, 7.467, 10.723], [10.496, 0.065, 11.505], [6.613, 3.588, 9.667], [6.591, 9.659, 11.595], [3.89, 1.062, 5.561], [5.192, 7.603, 6.349], [7.08, 3.016, 14.961], [9.864, 6.194, 12.258], [3.194, 5.899, 9.518], [1.561, 6.213, 9.575], [2.062, 2.992, 5.914], [9.553, 6.292, 6.323], [6.739, 4.906, 8.722], [4.602, 10.347, 6.358], [10.162, 10.208, 6.791], [0.714, 2.523, 8.101], [4.682, 3.587, 5.477], [3.867, 2.398, 7.82], [2.945, 8.512, 16.709], [2.905, 1.639, 12.644], [0.279, 1.008, 5.994], [8.953, 2.413, 9.334], [8.563, 8.634, 9.696], [3.622, 2.554, 6.2], [1.381, 7.535, 10.437], [6.048, 1.959, 14.292], [8.38, 6.118, 11.57], [6.201, 0.14, 6.526], [4.479, 6.776, 9.193], [2.398, 4.638, 14.287], [0.382, 1.357, 10.595], [4.22, 1.172, 8.846], [2.999, 1.209, 9.954], [7.399, 4.626, 5.589], [4.439, 8.884, 5.651], [8.222, 4.952, 8.036], [5.248, 6.187, 5.555], [6.566, 4.542, 14.933], [1.017, 6.368, 8.031], [5.783, 4.693, 5.972], [9.318, 7.638, 8.659], [4.006, 4.407, 14.126], [0.474, 5.009, 12.01], [3.993, 9.966, 11.658], [2.818, 0.611, 11.457], [2.66, 8.258, 14.095], [8.778, 4.847, 6.49], [5.445, 0.588, 9.772], [7.301, 9.563, 7.029], [8.658, 9.953, 6.25], [-0.028, 3.593, 12.593], [0.926, 4.966, 10.438], [10.303, 7.266, 7.415], [7.673, 2.233, 11.629], [10.142, 0.188, 8.345], [4.367, 7.405, 7.72], [7.995, 3.179, 10.403], [7.586, 9.566, 8.631], [0.325, 8.695, 6.761], [10.347, 1.604, 9.112], [0.586, 2.57, 6.486], [8.517, 4.714, 10.741], [6.732, 8.081, 6.626], [9.427, 9.618, 10.725], [4.664, 8.224, 10.098], [8.464, 9.307, 22.416], [4.965, 6.584, 22.615], [1.466, 8.059, 24.001], [8.654, 6.563, 19.34], [3.207, 1.663, 24.425], [10.212, 0.222, 22.895], [4.958, 4.055, 22.418], [10.212, 5.471, 22.902], [4.539, 2.621, 16.918], [4.967, 8.058, 24.006], [1.297, 9.135, 18.787], [3.236, 0.137, 20.806], [6.713, 0.22, 22.902], [4.35, 6.197, 18.248], [6.711, 1.66, 24.43], [6.847, 5.624, 20.844], [10.215, 9.354, 24.368], [1.463, 6.584, 22.613], [8.687, 9.065, 19.354], [8.445, 4.52, 19.952], [1.462, 1.335, 22.609], [9.954, 8.981, 16.668], [8.459, 2.807, 24.006], [1.454, 0.444, 19.968], [-0.142, 0.988, 18.468], [7.202, 7.723, 17.016], [6.311, 2.38, 18.311], [3.644, 8.303, 19.746], [1.459, 2.806, 24.002], [6.718, 9.354, 24.378], [1.909, 2.448, 20.073], [7.387, 2.834, 16.578], [3.215, 6.914, 24.425], [1.41, 6.163, 18.677], [6.621, 4.566, 18.524], [5.047, 5.262, 19.866], [-0.042, 2.366, 14.118], [1.477, 4.411, 20.141], [10.212, 1.659, 24.426], [3.213, 5.471, 22.9], [8.464, 6.585, 22.614], [4.991, 9.806, 20.218], [9.326, 2.273, 17.216], [8.462, 1.337, 22.613], [0.624, 4.979, 16.956], [10.196, 0.362, 20.866], [3.217, 9.356, 24.376], [10.216, 6.912, 24.429], [2.408, 0.803, 18.06], [0.866, 10.315, 16.932], [4.97, 9.305, 22.42], [4.963, 1.333, 22.616], [9.843, 3.883, 18.488], [8.466, 8.058, 24.003], [6.712, 5.47, 22.903], [2.11, 3.849, 18.016], [6.105, 8.064, 20.047], [3.212, 0.221, 22.899], [6.703, 4.102, 24.38], [1.469, 9.306, 22.415], [1.95, 5.491, 15.601], [4.959, 2.808, 24.004], [6.832, 0.027, 20.812], [10.216, 5.064, 20.821], [8.5, 0.582, 19.834], [8.454, 4.057, 22.422], [6.717, 6.91, 24.43], [1.46, 4.055, 22.419], [7.857, 7.818, 20.68], [10.205, 4.102, 24.376], [3.208, 4.106, 24.376], [10.244, 1.115, 15.875], [1.787, 5.392, 12.95], [5.456, 5.742, 13.48], [8.459, 2.523, 14.272], [9.658, 6.279, 16.845], [7.199, 5.94, 12.657], [7.804, 0.952, 18.004], [4.519, 10.116, 14.973], [7.48, 0.67, 12.925], [9.888, 0.606, 12.923], [2.616, 7.668, 18.401], [10.174, 3.611, 15.889], [4.41, 6.385, 12.144], [3.828, 1.714, 14.616], [4.676, 3.299, 19.532], [5.98, 5.948, 16.698], [5.323, 6.946, 14.834], [3.168, 5.304, 20.714], [3.336, 2.435, 18.37], [8.895, 7.784, 17.668], [2.826, 7.917, 12.001], [5.086, 0.834, 18.878], [2.087, 0.045, 15.371], [1.851, 3.106, 14.572], [7.77, 2.601, 19.857]]}, "run_times": ["melt and quench of 2 cells with the learned potential PET-MAD, 64 runs (168 atoms): 2,176 to 6,065 s each on 4 vCPUs (AMD EPYC, Intel Xeon).", "r²SCAN relaxation in VASP, 128 runs (168 atoms): 936 to 8,833 s each on 16 vCPUs (AMD EPYC, Intel Xeon).", "HSE06 single point in VASP, 4 runs (168 atoms): 1,689 to 2,091 s each on 16 vCPUs (AMD EPYC)."]}